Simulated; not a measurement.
{"formula": "K3Li2VF8", "space_group": "P-3m1", "property": "band gap", "method": {"name": "HSE06, without phonons or spin–orbit coupling", "program": "dft", "known_error": "In our tests on 44 magnetic insulators of 3d metals, HSE06 missed the measured gap, mostly an edge of absorption, by 0.7 eV on average, and was usually too wide."}, "notes": ["The least direct gap is taken within one spin.", "Excitations within a partly filled d shell can absorb light far below this gap.", "The remaining notes are on the crystal's structure and ground state.", "r²SCAN+U can choose the wrong magnetic order, or give one to a crystal that really has none."], "caution": "The crystal's structure or ground state is in some doubt; see the notes after the results.", "structure": {"cell": {"a": 5.605, "c": 7.405}, "sites": [["K", "1a", 0, 0, 0], ["K", "2d", "1/3", "2/3", 0.3355], ["Li", "2d", "1/3", "2/3", 0.7782], ["V", "1b", 0, 0, 0.5], ["F", "2d", "1/3", "2/3", 0.0097], ["F", "6i", 0.1619, 0.8381, 0.6536]], "relaxed_in": "r²SCAN+U (U = 1 eV on V)", "starting_structure": "a calculated one from the Alexandria database"}, "values": {"band_gap_eV": 3.62, "gap_type": "indirect", "valence_top_at": "L", "conduction_bottom_at": "Γ", "least_direct_gap_eV": 3.7, "least_direct_gap_at": "L", "sizes_of_the_largest_moments_within_atomic_spheres_μB": {"V": 1.54}}, "ground_state": {"method": "r²SCAN+U", "program": "dft", "energy_above_hull_meV_per_atom": 71, "band_gap_eV": 1.79, "magnetic_order": "ferromagnetic", "kind_of_order_is_decided_in_this_method": false}, "notes_on_the_results": {"notes": ["Both edges belong to the majority spin.", "The remaining notes are on the crystal's structure and ground state.", "The magnetic order is undecided, since the lowest states are too close to rank with confidence.", "The gap depends on the order: in r²SCAN+U and on the same k-points, another state, with opposed spins and no net moment, has a gap that is 0.07 eV wider."]}, "run_times": {"this_property": ["HSE06 single point with band energies (14 atoms, 36 k-points, bands at 3 k-points, spin-polarised): 21 s on 16 vCPUs (Intel Xeon)."]}}